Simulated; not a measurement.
{"formula": "Sc6SnSe5", "space_group": "C2/m", "property": "orbital make-up of the electronic states", "method": {"name": "r²SCAN, with Löwdin's projections of the states", "program": "our DFT code", "known_error": "In our tests on 61 crystals, our DFT code and VASP agreed within 0.05 eV on a centre and 1 point on a share nine times in ten, but another choice of orbitals often changes a share by 10 to 60% of itself, and typically moves a centre by 0.1 eV, or by 0.3 for an early metal's d and 0.7 for a metal's p."}, "notes": ["Our DFT code projects the states on free atoms' orbitals, made orthogonal by Löwdin's method, and our own script averages over energy, so counts and shares are approximate.", "A shell's centre is the mean energy of the middle 80% of its filled states, over all its element's atoms, and its marks are the means around their 10% and 90% points. Its count includes its share of the bonds, so a formally empty shell has one too.", "Energies are from the Fermi level, and states are counted down to −17 eV. A shell may have gaps between its marks, so its centre is a mean and needn't be a level. Weight in a distant band can pull a mark far out, and the centre too.", "Densities of states are of both spins, and are converged to about 5%, except beside narrow peaks and in dips. Those at the Fermi level are averaged over about 0.1 eV, so beside a steep edge they take in its tail.", "The rest of the states lies in shells that aren't named, such as most elements' outer s, or in no orbital, as between the atoms. Most metals' empty p shells aren't projected on, so their neighbours' counts and shares take in part of that weight.", "The d shell of Sc is wide enough to take in part of the neighbours' states, so its weight in the filled states and at the Fermi level can be too high.", "These states are calculated without spin–orbit coupling, which would split Se 4p and Sn 5p."], "values": {"filled_shells": {"Sc 3d": {"electrons_per_atom": 1.9, "centre_eV": -3.12, "lower_mark_eV": null, "upper_mark_eV": -0.3}, "Sn 5s": {"electrons_per_atom": 1.4, "centre_eV": -8.05, "lower_mark_eV": -8.5, "upper_mark_eV": -5.5}, "Sn 5p": {"electrons_per_atom": 3.4, "centre_eV": -2.28, "lower_mark_eV": -5.4, "upper_mark_eV": -1.5}, "Se 4p": {"electrons_per_atom": 4.8, "centre_eV": -5.15, "lower_mark_eV": -6.5, "upper_mark_eV": -4.1}}, "states_at_the_fermi_level_per_eV_per_atom": 0.52, "mean_states_per_eV_per_atom_in_ranges_from_the_fermi_level": {"−1.5 to 0 eV": 0.23, "−0.3 to 0 eV": 0.45, "0 to 0.3 eV": 0.57, "0 to 1.5 eV": 1.24}, "shares_at_the_fermi_level_percent": {"Sc 3d": 86, "Se 4p": 5, "Sn 5p": 3, "the rest": 6}, "states_at_the_fermi_level_per_eV_per_atom_of_its_element": {"Sc 3d": 0.89, "Sn 5s": 0.004, "Sn 5p": 0.16, "Se 4p": 0.06}}, "structure": {"cell": {"a": 6.782, "b": 11.744, "c": 6.785, "beta": 109.39}, "sites": [["Sc", "4i", 0.2549, 0, 0.7479], ["Sc", "8j", 0.2461, 0.3307, 0.7458], ["Sn", "2a", 0, 0, 0], ["Se", "2d", 0, 0.5, 0.5], ["Se", "4g", 0, 0.333, 0], ["Se", "4h", 0, 0.1654, 0.5]], "relaxed_in": "r²SCAN", "starting_structure": "a calculated one from the Alexandria database"}, "ground_state": {"method": "r²SCAN", "program": "our DFT code", "energy_above_hull_meV_per_atom": 47, "magnetic_order": "none"}, "notes_on_the_results": {"notes": ["Part of Sc 3d lies far down, among the s bands, which pull its lower mark down to −8.3 eV, so that isn't given as a value.", "Within 1.5 eV of the Fermi level the density of states, per eV and atom and averaged over about 0.1 eV, is highest (2.44) at the upper end of that range. Within 1.5 eV of the Fermi level it is lowest (0.090) at −1.30 eV."]}, "run_times": {"this_property": ["Our DFT code, r²SCAN single point with density of states (12 atoms, 294 k-points, 1,440-point k-mesh for the density of states): 49 s on 16 vCPUs (AMD EPYC)."]}}